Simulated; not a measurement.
{"formula": "Mg3(BO3)2", "space_group": "Pnnm", "property": "lattice thermal conductivity", "of": {"temperature_K": 300}, "method": {"name": "the phonons' Boltzmann equation with three-phonon, four-phonon and isotope scattering, and wave-like tunnelling between branches, on forces from r²SCAN", "program": "The DFT code, phono3py 4.13 and FourPhonon 1.3, with our own scripts for the force constants", "known_error": "In our test of r²SCAN near 300 K on 44 crystals that are bonded in three dimensions, it lay typically 13% above single crystals' measured values and 50% above polycrystals', and one in ten was off by a factor of 2."}, "notes": ["The crystal is taken as perfectly ordered, and any mixing of its elements on one kind of site, as in a solid solution, would usually lower the conductivity, and greatly if their masses differ widely.", "The conductivity is a mean over directions, for the perfect lattice as it is at 0 K, whether or not that survives to this temperature.", "The force constants were fitted to the forces in 64 randomly displaced supercells, with Born charges found by perturbation theory with r²SCAN.", "The strongest bonds set the cubic forces' share, which says little of a loosely held atom.", "The carriers' medians are weighted by the heat that each mode carries, and that of the free path needn't be the product of the other two. These medians follow whichever modes still carry the heat, so more scattering can raise them.", "Branches are counted from the lowest at each wavevector.", "The phonons' mesh has 315 wavevectors, and a listed mode's share of the heat is that of all its equivalent wavevectors together. The modes nearest Γ also stand for the longer waves that the mesh misses, so their shares, and those of the lowest frequencies, depend on the mesh.", "Tunnelling between branches is in the conductivity, and is left out of the shares of the heat and of the medians.", "The grains' walls are taken to scatter every phonon. The values by axis within one grain have the bulk crystal's tunnelling.", "An element's sites are numbered in the order in which the structure lists them.", "Wavevectors q are in the reciprocal axes of the conventional cell.", "The remaining notes are on the crystal's structure and ground state.", "The gap in r²SCAN is typically 20 to 30% too narrow, by our tests."], "structure": {"cell": {"a": 4.499, "b": 5.39, "c": 8.411}, "sites": [["Mg", "2a", 0, 0, 0], ["Mg", "4f", 0, 0.5, 0.1867], ["B", "4g", 0.4539, 0.2555, 0], ["O", "4g", 0.2508, 0.6793, 0], ["O", "8h", 0.2019, 0.7044, 0.3609]], "relaxed_in": "r²SCAN", "starting_structure": "a measured one from the Crystallography Open Database"}, "values": {"conductivity_W_per_m_K": 12, "conductivity_by_axis_W_per_m_K": {"a": 14, "b": 12, "c": 10}, "isotopically_pure_conductivity_W_per_m_K": 12, "conductivity_in_100_nm_grains_W_per_m_K": 8.6, "conductivity_by_axis_within_one_100_nm_grain_W_per_m_K": {"a": 9.8, "b": 9.1, "c": 7.0}, "frequency_below_which_heat_is_carried_in_100_nm_grains_cm-1": {"50%": 152, "90%": 282}, "percent_of_heat_by_the_lowest_three_branches_in_100_nm_grains": 56, "lattice_thermal_diffusivity_mm2_per_s": 4.3, "isochoric_heat_capacity_MJ_per_m3_K": 2.8, "heat_carriers": {"median_free_path_nm": 27, "median_speed_km_per_s": 4.8, "median_lifetime_ps": 5.0, "percent_of_heat_capacity_that_carries_half_the_heat": 1.5}, "frequency_below_which_heat_is_carried_cm-1": {"50%": 126, "90%": 259}, "percent_of_heat_by_frequency_cm-1": {"0 to 100": 36, "100 to 150": 24, "150 to 200": 18, "200 to 250": 10, "250 to 300": 6, "300 to 350": 2, "over 350": 3}, "percent_of_heat_by_branch": {"1": 18, "2": 24, "3": 24, "4": 6, "5": 6, "6": 2, "7 to 66": 19}, "modes_that_carry_the_most_heat": [{"branch": 2, "at": "q = (1/9, 0, 1/5)", "equivalent_wavevectors": 4, "frequency_cm-1": 67, "speed_km_per_s": 5.7, "lifetime_ps": 30, "percent_of_heat": 3.3}, {"branch": 3, "at": "q = (1/9, 0, 0)", "equivalent_wavevectors": 2, "frequency_cm-1": 84, "speed_km_per_s": 9.9, "lifetime_ps": 15, "percent_of_heat": 3.0}, {"branch": 3, "at": "q = (0, 0, 1/5)", "equivalent_wavevectors": 2, "frequency_cm-1": 73, "speed_km_per_s": 9.0, "lifetime_ps": 19, "percent_of_heat": 2.9}, {"branch": 3, "at": "q = (0, 1/7, 0)", "equivalent_wavevectors": 2, "frequency_cm-1": 77, "speed_km_per_s": 8.6, "lifetime_ps": 16, "percent_of_heat": 2.5}, {"branch": 2, "at": "q = (1/9, 1/7, 0)", "equivalent_wavevectors": 4, "frequency_cm-1": 68, "speed_km_per_s": 5.5, "lifetime_ps": 22, "percent_of_heat": 2.5}, {"branch": 1, "at": "q = (1/9, 1/7, 1/5)", "equivalent_wavevectors": 8, "frequency_cm-1": 77, "speed_km_per_s": 5.2, "lifetime_ps": 14, "percent_of_heat": 2.4}, {"branch": 3, "at": "q = (0, 1/7, 1/5)", "equivalent_wavevectors": 4, "frequency_cm-1": 97, "speed_km_per_s": 7.9, "lifetime_ps": 9.6, "percent_of_heat": 2.1}, {"branch": 3, "at": "q = (1/9, 1/7, 1/5)", "equivalent_wavevectors": 8, "frequency_cm-1": 124, "speed_km_per_s": 8.1, "lifetime_ps": 4.8, "percent_of_heat": 1.9}], "heat_capacity_weighted_anharmonic_linewidth_percent_of_frequency": 1.2, "cubic_forces_at_classical_thermal_displacements_percent_of_harmonic": 13, "four_phonon_percent_of_heat_carrying_phonons_scattering": 5, "tunnelling_percent_of_conductivity": 4}, "ground_state": {"method": "r²SCAN", "program": "dft", "energy_above_hull_meV_per_atom": 0, "magnetic_order": "none"}, "notes_on_the_results": {"notes": ["The conductivity would be 5% higher without four-phonon scattering, and unchanged in the relaxation-time approximation.", "Our own correction for the longest sound waves, which phono3py's mesh samples poorly, gives 13% of the conductivity.", "Tunnelling isn't calculated again for the mean values without four-phonon scattering, with one isotope of each element and in grains, but is held at 0.49 W/(m K).", "By the fitted force constants, the lowest optical mode at Γ is 156 cm⁻¹, moving the atoms mostly along b, with 59% of its kinetic energy on O (33% on O2 and 26% on O1), 28% on Mg (19% on Mg1) and 13% on B; and the lowest mode of the waves that double the cell, at q = (0, 0, 1/2), is 87 cm⁻¹, moving the atoms mostly along b, with 51% of its kinetic energy on O (33% on O2 and 18% on O1), 39% on Mg (25% on Mg2 and 14% on Mg1) and 11% on B.", "A separate calculation of its harmonic spectrum, by frozen waves, found no imaginary mode at its own wavevectors."]}, "run_times": {"this_property": ["Drawing of randomly displaced supercells: 2 s on 4 vCPUs (AMD EPYC).", "r²SCAN single point, 66 runs: from 7 s (88 atoms, 4 k-points) to 21 s (110 atoms, 2×2×2 k-mesh) on 16 vCPUs, summing to 14 min.", "r²SCAN single point, 2 runs (66 atoms, 6 k-points): 16 to 18 s each on 4 vCPUs (AMD EPYC).", "r²SCAN DFPT permittivity and Born charges with their ground state (22 atoms, 48 k-points, further k-points of its own for the field's response): 13 s on 16 vCPUs (AMD EPYC).", "phono3py and FourPhonon, phonon Boltzmann transport with three-phonon scattering and randomly sampled four-phonon processes, after a fit of force constants to given forces (22 atoms, 315 three-phonon q-points): 3.7 min on 16 vCPUs (AMD EPYC).", "Together these used 4.7 vCPU-hours."]}}